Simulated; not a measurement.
{"formula": "Mn4SnH2Si4B2O18", "space_group": "P-1", "property": "Mössbauer parameters", "of": {"nucleus": "119Sn"}, "method": {"name": "r²SCAN", "program": "dft", "known_error": "In our tests its isomer shifts missed 27 measured ones by 0.12 mm/s on average, and its splittings were typically a quarter off, and too large for tin(II)."}, "notes": ["Those differ slightly, which adds to the error of any difference between the runs, and can by itself fail a check.", "The parameters are for atoms at rest. Velocities are for the γ ray of 23.87 keV. They are calculated without the U, on the structure and in the magnetic order that r²SCAN+U gave. The splitting has the sign of eQVzz, for the excited level's tabulated quadrupole moment Q of −132 mb (Stone, IAEA, INDC(NDS)-0833, 2021).", "The hyperfine field rests on the calculated magnetic order, leaves out its orbital and dipolar parts, and isn't given as a value. At Sb in Pd₂MnSb it was 15% too large (Phys. Rev. C 13, OSTI 7362589).", "The isomer shift is against CaSnO₃ or SnO₂, from the density at the nucleus by a straight line that is fitted to the measured shifts of 27 sites. How well it ranks similar crystals hasn't been tested.", "Spin–orbit coupling is left out, which can move the gradients at and beside Sn. In our tests it moved some heavy elements' by next to nothing, and Bi's in Bi₂Se₃ by over half.", "The gradients are those of the magnetic state, whose order, uneven filling of the orbitals or slight distortion can give a site a gradient or an asymmetry that the structure's symmetry forbids.", "Where the asymmetry is near 1, the signs and Vzz's axis say little.", "The remaining notes are on the crystal's structure and ground state.", "In our tests on oxides of divalent Mn or Ni, the gap in r²SCAN with a U was mostly too narrow, by up to 1.8 eV.", "r²SCAN+U can choose the wrong magnetic order, or give one to a crystal that really has none."], "structure": {"cell": {"a": 6.99, "b": 7.37, "c": 7.678, "alpha": 78.27, "beta": 62.97, "gamma": 76.93}, "sites": [["Mn", "2i", 0.0415, 0.2878, 0.2638], ["Mn", "2i", 0.4547, 0.7234, 0.7357], ["Sn", "1a", 0, 0, 0], ["H", "2i", 0.3291, 0.9516, 0.3412], ["Si", "2i", 0.246, 0.6743, 0.2226], ["Si", "2i", 0.3168, 0.3269, 0.7572], ["B", "2i", 0.1795, 0.1239, 0.5686], ["O", "2i", 0.0239, 0.7472, 0.4101], ["O", "2i", 0.1464, 0.9571, 0.709], ["O", "2i", 0.1574, 0.2204, 0.963], ["O", "2i", 0.2495, 0.55, 0.734], ["O", "2i", 0.2507, 0.8052, 0.0223], ["O", "2i", 0.2824, 0.4552, 0.2065], ["O", "2i", 0.2815, 0.0839, 0.3606], ["O", "2i", 0.3332, 0.2291, 0.5765], ["O", "2i", 0.4354, 0.7254, 0.2639]], "relaxed_in": "r²SCAN+U (U = 1.7 eV on Mn)", "starting_structure": "a measured one from the Crystallography Open Database"}, "values": {"sites": {"Sn": {"isomer_shift_mm_per_s": 0.03, "quadrupole_splitting_mm_per_s": 0.37, "Vzz_1e21_V_per_m2": -3.99, "asymmetry": 0.89, "Vzz_axis": "towards a neighbouring O", "contact_hyperfine_field_T": null}}}, "ground_state": {"method": "r²SCAN+U", "program": "dft", "energy_above_hull_meV_per_atom": 0, "magnetic_order": "ferrimagnetic"}, "notes_on_the_results": {"notes": ["At Sn the calculation gives a contact hyperfine field of size 0.1 T.", "By Löwdin's projections, Sn's valence shell holds 0.80 s and 1.44 p electrons, of which the p orbital along the axis of Vzz holds 0.49 electrons, and the two across it 0.48 each on average. These counts move charge from anions to cations, so they compare only between sites with like neighbours, and to about 0.03 electron. In our tests an imbalance of under 0.2 electron followed the gradient poorly. In a few test crystals an s electron was worth about +3.6 mm/s of shift, and a p electron −0.4.", "The remaining notes are on the crystal's structure and ground state.", "Its opposed Mn moments are equal, as in an antiferromagnet, and it counts as ferrimagnetic only because no symmetry relates their sites."]}, "run_times": {"this_property": ["r²SCAN single point, 2 runs (31 atoms, spin-polarised): 12 s (36 k-points) and 27 s (120 k-points) on 16 vCPUs (AMD EPYC).", "r²SCAN single point with electric field gradients (31 atoms, 120 k-points, spin-polarised): 55 s on 16 vCPUs (AMD EPYC).", "r²SCAN single point (31 atoms, 120 k-points, spin-polarised): 68 s on 16 vCPUs (AMD EPYC).", "Together these used 43 vCPU-minutes."]}}